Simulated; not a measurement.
{"formula": "Y4N2Se2S", "space_group": "C2/m", "property": "electric field gradients and quadrupole couplings", "method": {"name": "r²SCAN", "program": "our DFT code", "known_error": "In our tests on 74 crystals, 83 quadrupole couplings of various elements lay typically 10% from the measured ones, and within 25% four times in five, though small ones can be far off."}, "notes": ["The gradients are for atoms at rest. Vzz is the tensor's principal value of largest size. A coupling is the size of eQVzz/h, for the isotope's tabulated quadrupole moment Q (Stone, IAEA, INDC(NDS)-0833, 2021). A site's number counts its element's sites in the structure's order.", "The remaining notes are on the crystal's structure and ground state.", "The gap in r²SCAN is typically 20 to 30% too narrow, by our tests."], "caution": "Some of these results are doubtful; see the notes after them.", "structure": {"cell": {"a": 13.254, "b": 3.905, "c": 10.077, "beta": 129.8}, "sites": [["Y", "4i", 0.241, 0, 0.3561], ["Y", "4i", 0.4415, 0, 0.1438], ["N", "4i", 0.3531, 0, 0.6403], ["Se", "4i", 0.165, 0, 0.7725], ["S", "2a", 0, 0, 0]], "relaxed_in": "r²SCAN", "starting_structure": "a calculated one, made by putting other elements into a structure from the Materials Project or the Crystallography Open Database and relaxing it with the learned potential PET-OMat"}, "values": {"sites": {"Y1": {"Vzz_1e21_V_per_m2": 9.69, "asymmetry": 0.15}, "Y2": {"Vzz_1e21_V_per_m2": -10.3, "asymmetry": 0.0}, "N": {"Vzz_1e21_V_per_m2": -1.99, "asymmetry": 0.14, "Vzz_axis": "at 20° to its shortest bond (to Y)", "isotope": "14N", "quadrupole_coupling_size_MHz": 0.982, "highest_NQR_line_MHz": 0.77}, "Se": {"Vzz_1e21_V_per_m2": 2.07, "asymmetry": 0.28}, "S": {"Vzz_1e21_V_per_m2": -2.5, "asymmetry": 0.85, "isotope": "33S", "quadrupole_coupling_size_MHz": 4.2, "highest_NQR_line_MHz": 2.34}}}, "ground_state": {"method": "r²SCAN", "program": "our DFT code", "energy_above_hull_meV_per_atom": 0, "magnetic_order": "none"}, "repeats": [{"of": "a calculation of field gradients", "report": ["Electric field gradients at N, by VASP in r²SCAN, for the crystal at rest. Vzz is the tensor's principal value of largest size, in 10²¹ V/m², and η its asymmetry. C_Q is the size of eQVzz/h, for ¹⁴N, which has spin 1 and Q = +20.44 mb. Every atom is held where it was in our DFT code's calculation of the field gradients.", "N: Vzz = −2.07 at 20° to its shortest bond (to Y) and η = 0.12, so ¹⁴N has C_Q = 1.02 MHz and its highest NQR line at 0.796 MHz.", "Vzz at other sites: Y1 +9.01, Y2 −9.02, Se +2.01, S −2.34 (with η = 0.86, so of unsure sign).", "In our tests in r²SCAN, gradients of over 10²¹ V/m² differed between the two codes by 2.5% in the median, and by 14% or more at one site in ten.", "The number of sites follows from the structure, which the repeat holds, so it isn't checked."]}], "notes_on_the_results": {"notes": ["By Löwdin's projections, N's p orbital along the axis of Vzz holds 1.43 electrons, and the two across it 1.41 each on average. These counts move charge from anions to cations, so they compare only between sites with like neighbours, and to about 0.03 electron. In our tests an imbalance of under 0.2 electron followed the gradient poorly.", "Where the asymmetry is near 1, Vzz's sign and axis say little."]}, "run_times": {"this_property": ["Our DFT code, r²SCAN single point with electric field gradients (9 atoms, 200 k-points): 8 s on 4 vCPUs (AMD EPYC).", "Our DFT code, r²SCAN single point (9 atoms, 200 k-points): 15 s on 4 vCPUs (AMD EPYC).", "Together these used 92 vCPU-seconds."]}}